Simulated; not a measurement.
{"formula": "Cs3As2Cl9", "space_group": "P-3m1", "property": "refractive index and optical absorption", "method": {"name": "r²SCAN+rVV10 by independent particles, moved to HSE06's gap, without excitons, local fields, phonons or spin–orbit coupling", "program": "dft", "known_error": "In our tests on 54 crystals with direct gaps over 1.2 eV, it missed the refractive index measured below the gap by 3% on average, while Abbe numbers were about a quarter too high, and absorption near the edge was often only half the measured."}, "notes": ["The onsets share the error of HSE06's gap. In our tests on 150 semiconductors to which it gave 1 to 4 eV, HSE06 missed the measured gap by 0.3 eV on average, and was up to about 1 eV too narrow in ionic ones.", "The remaining notes are on the crystal's structure and ground state.", "The gap of a halide in r²SCAN+rVV10 is typically 25 to 35% too narrow, by our tests."], "structure": {"cell": {"a": 7.311, "c": 8.918}, "sites": [["Cs", "1a", 0, 0, 0], ["Cs", "2d", "1/3", "2/3", 0.3239], ["As", "2d", "1/3", "2/3", 0.8124], ["Cl", "3e", 0.5, 0, 0], ["Cl", "6i", 0.1782, 0.8218, 0.6697]], "relaxed_in": "r²SCAN+rVV10", "starting_structure": "a calculated one from the Materials Project"}, "values": {"refractive_index_at_long_wavelengths": 2.03, "electronic_permittivity": 4.11, "refractive_index_at_589_nm": 2.14, "birefringence_at_long_wavelengths": 0.0, "birefringence_at_589_nm": 0.002, "abbe_number": 11, "onset_of_direct_absorption_at_1_per_μm_eV": 3.24, "onset_above_band_gap_eV": 0.04, "onset_of_direct_absorption_at_10_per_μm_eV": 3.52, "direct_absorption_at_589_nm_per_μm": 0, "efficiency_of_an_ideal_solar_cell_0.5_μm_thick_by_direct_absorption_percent": 2.5}, "ground_state": {"method": "r²SCAN+rVV10", "program": "dft", "energy_above_hull_meV_per_atom": 0, "magnetic_order": "none"}, "notes_on_the_results": {"notes": ["Every transition is moved up by 0.56 eV, which makes the least direct gap 3.20 eV, as in HSE06. That is also its band gap.", "The transition across r²SCAN+rVV10's least direct gap, at Γ, is allowed: its Kane energy 2|p|²/m is 2.09 eV, as a mean over polarisations (0.00 across c and 6.3 along c).", "Some polarisation reaches 1 per μm at 3.20 eV, and at 3.45 eV all of them do, a spread of 0.25 eV. By axis, it is first reached at 3.45 eV across c and 3.20 eV along c.", "Up to 10 eV, the mean ε₂, smoothed, has peaks of 5.3 at 4.0 eV, 3.5 at 5.0 eV, 4.6 at 6.0 eV and 4.5 at 9.4 eV.", "The remaining notes are on the crystal's structure and ground state.", "The crystal's relaxation began in space group P321 with 14 atoms in the primitive cell, and ended within 0.03 Å of the higher symmetry of space group P-3m1."]}, "run_times": {"this_property": ["HSE06 single point with band energies (14 atoms, 36 k-points, bands at 3 k-points): 27 s on 16 vCPUs (AMD EPYC).", "r²SCAN+rVV10 single point with independent-particle optics, 2 runs (14 atoms, 4×4×4 k-mesh): 28 s (1 k-point for the optics, 31 empty bands) and 8.3 min (73 empty bands) on 4 vCPUs (AMD EPYC).", "Together these used 42 vCPU-minutes."]}}